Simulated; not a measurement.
{"formula": "AgPdF4", "space_group": "C2/c", "property": "band gap", "method": {"name": "HSE06, without phonons or spin–orbit coupling", "program": "dft", "known_error": "In our one test on a magnet of a 4d or 5d metal HSE06's gap was about 2 eV wider than the measured one, and in 44 magnetic insulators of 3d metals it missed by 0.7 eV on average."}, "notes": ["Whether the gap is direct is judged in the zone of the magnetic cell, which is twice as large as the crystal's primitive cell and folds its bands.", "The remaining notes are on the crystal's structure and ground state.", "r²SCAN can choose the wrong magnetic order, or give one to a crystal that really has none."], "caution": "The crystal's structure or ground state is in some doubt; see the notes after the results.", "structure": {"cell": {"a": 7.368, "b": 10.86, "c": 5.586, "beta": 130.52}, "sites": [["Ag", "4e", 0, 0.1653, 0.25], ["Pd", "4e", 0, 0.5799, 0.25], ["F", "8f", 0.178, 0.2972, 0.7212], ["F", "8f", 0.203, 0.4529, 0.2636]], "relaxed_in": "r²SCAN", "starting_structure": "a calculated one from the Alexandria database"}, "values": {"band_gap_eV": 2.01, "gap_type": "indirect", "least_direct_gap_eV": 2.08, "sizes_of_the_largest_moments_within_atomic_spheres_μB": {"Pd": 0.64}}, "ground_state": {"method": "r²SCAN", "program": "dft", "energy_above_hull_meV_per_atom": 48, "band_gap_eV": 0.76, "magnetic_order": "antiferromagnetic"}, "notes_on_the_results": {"notes": ["The remaining notes are on the crystal's structure and ground state.", "Another structure of this formula, one from Alexandria in space group P2_1/c, lies 36 meV per atom below the crystal.", "In its magnetic order, a distortion strains the crystal by up to 0.2%, which is averaged out in the structure that is given."]}, "run_times": {"this_property": ["HSE06 single point with band energies (24 atoms, 24 k-points, bands at 6 k-points, spin-polarised): 1.8 min on 16 vCPUs (Intel Xeon)."]}}